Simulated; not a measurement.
{"fragment": "AlH3(N(CH3)3)", "formula": "AlC3H12N", "covered_by": "iPr-amd*, 2 in the cell, or 1.1 a nm²", "abbreviations": {"iPr-amd": "N,N'-diisopropylacetamidinate, C8H17N2"}, "face": "θ-CuAl₂(001)", "about": "Part of a network of reactions for the thermal atomic layer deposition of CuAl2 on itself. The slab was cut from the crystal at rev-vdW-DF2's lattice (a = 6.044, c = 4.870 Å), and is 7.1 Å thick, with its lowest 55% of atoms held and Al outermost. In rev-vdW-DF2 it had the lowest surface energy of 29 endings of 9 low-index faces that aren't polar, each in its smallest cell, at chemical potentials midway between those of the film's equilibria with its two neighbouring solids. In rev-vdW-DF2's tests of this slab with Cl, CO and an adatom, a finer k-mesh than the energies' moved an energy of adsorption by up to 0.07 eV (5.8%), a wider cell (where the site was the same) by 0.02 eV (1.8%), and more held layers by 0.10 eV (8.0%), where the percentages are of those energies' mean size. The film is taken to be this form of the crystal, though it may grow in another, or be amorphous.", "method": "Plane-wave PAW DFT in our DFT code. rev-vdW-DF2 made the structures and vibrations, from starts that learned potentials proposed, and r²SCAN+rVV10, optB88-vdW and RPBE are single points on those structures. optB88-vdW is close kin to rev-vdW-DF2, so their agreement shows little. RPBE has no dispersion, so it binds large fragments too weakly, to the slab and to each other. A star marks what is adsorbed. Energies are electronic, with no zero-point energy unless they say so. PET-MAD ran with D3 dispersion. The slab is Al80Cu30, with its lowest 60 atoms held, in a cell of 1.83 nm² by 27.5 Å, with a dipole correction. Its k-mesh is 2×2 shifted for structures and 3×3 for energies, which are extrapolated from a Gaussian smearing of 0.2 eV. Each energy had a search for lower electronic states. rev-vdW-DF2's also tested for a magnet, and the other methods have spin only where it found one. In a bond or a structure the slab's atoms are marked (s) and the layer's (l), and z is from the slab's highest atom under the layer alone. Atoms count as bonded within 1.22 times the sum of their covalent radii plus 0.1 Å, and hollows of different stacking aren't told apart. Wavenumbers are with the slab held still, so by the reduced mass the stretch of a bond to one of its atoms is too low, by up to about half where that atom is much the lighter. The layer is held still too, so the stretch of a heavy atom's bond to one of its light atoms can be several times too low. The layer's copies are spectators, and whatever the equation names is added to them. Every structure has that same count, which stay whole on the slab but are arranged anew, and its energy is taken against the layer alone, as its own search arranged it, which needn't be the lowest way. What is added can squeeze the spectators into the rest of a small cell, which can cost more than on a wide face at this coverage. Only a metal atom that is added, bare or in a complex, may bond to spectators, and not if one of its ligands is their like. Any other bond to one counts as another species, and so as another step. Whether such a layer would form, or last at a process's temperature, isn't tested here.", "the_layer_alone_in_rev-vdW-DF2": {"copies_by_their_bonds": {"N to 1 Al (×2)": 2}}, "known_errors": ["Against 9 binding energies of H, O and small molecules on Ru, Rh and Ir, derived from measurements, the mean absolute error was 0.33 eV (29% of the mean size) in rev-vdW-DF2, 0.49 (43%) in r²SCAN+rVV10, 0.33 (29%) in optB88-vdW and 0.29 (25%) in RPBE. In rev-vdW-DF2, all of them were too strong. RPBE's error is mostly that of NH₃ and two alkanes, which it binds too weakly or not at all. In rev-vdW-DF2, 7 differences between them of over 0.2 eV (0.61 on average) were 25% off, and 100% had the right sign. So rev-vdW-DF2 missed our pass mark (0.2 eV and 25%, with differences under 50% off and 85% right in sign). Trends between faces are barely tested. No measured case had a halogen, a precursor or a large ligand, or was on Mo or a compound.", "In all 26 whole reactions that were checked against tabulated enthalpies (of metal halides, carbonyls and RuO₄), all four methods put the way from the gaseous precursor to the film too far uphill, by a mean 1.6 to 1.9 eV a molecule (47% to 57% of the mean size). Their spread doesn't show this error, and how it's shared among the steps is unknown.", "That check is of clean faces. Among spectators only two values were checked, water's binding among O on Ru and CO's barrier to burning among O on Rh (with 0.44 of a layer, against the measured 0.5), and the mean absolute error was 0.18 eV (20% of the mean size) in rev-vdW-DF2, 0.33 (37%) in r²SCAN+rVV10, 0.18 (21%) in optB88-vdW and 0.27 (30%) in RPBE. These are too few for a pass.", "A lower arrangement may exist. A fragment that is no step's reactant has seldom had such a start.", "Of 161 random states and tops on covered faces, a search twice as long from another seed found one lower by over 0.1 eV for 29 (18%), by 1.12 eV at most, and only a higher one for 25. It found one for 1 of the 2 that had none.", "In 14 random cases with no spin in the narrower cells, VASP's r²SCAN+rVV10 gave the saddles' heights over their two ends within 0.008 eV of this program's on average (1.0% of their mean size), and 0.04 eV at worst."], "search": "The learned potential PET-MAD relaxed 112 starts, and then 64 changes to the lowest. The starts brought the free molecule down onto the layer or into a hole in it, or took its poses from the clean face, so a lower form may lie behind a barrier. One more lay on top of the layer, with its bonds held until DFT took over. Another learned potential relaxed the lowest again. DFT relaxed 5 of the proposed structures.", "reaction": "AlH3(N(CH3)3)(g) → AlH3(N(CH3)3)*", "its_energy_eV": {"covered": {"rev-vdW-DF2": -1.43, "r²SCAN+rVV10": -1.63, "optB88-vdW": -1.46, "RPBE": -0.42, "range": "1.21 eV, 98% of their mean size (0.20 eV without RPBE)", "signs": "agree"}, "clean": {"rev-vdW-DF2": -1.75, "r²SCAN+rVV10": -2.0, "optB88-vdW": -1.72, "RPBE": -1.04}}, "rise_from_the_clean_face_eV": {"rev-vdW-DF2": 0.31, "r²SCAN+rVV10": 0.36, "optB88-vdW": 0.27, "RPBE": 0.62, "range": "0.35 eV, 90% of their mean size (0.09 eV without RPBE)", "signs": "agree"}, "entrance": "PET-MAD pressed the molecule through the layer onto the slab and lifted it off in several ways, and DFT relaxed only the highest point of the lowest one or two, with the height of its centre held and springs that keep its bonds from stretching far, which can raise it. A point whose layer then moved by over 0.8 Å is passed over, so the easiest way in may be lower. It lay 6.6 Å from the slab, and at -0.23 eV against the free molecule in rev-vdW-DF2. So no clear barrier over the gas was seen, but the potential may hide one further in. The layer moved by up to 0.5 Å in that relaxation, so a point further in may lie higher.", "in_rev-vdW-DF2": {"bonded": "Al to 4 Al and 1 Cu; H to 1 Al (×3)", "bonded_on_the_clean_face": "Al to 4 Al and 1 Cu; H to 1 Al (×3)", "bonds_to_the_slab_Å": {"Al1–Cu(s)": [2.58], "Al1–Al(s)": [2.66, 2.79, 2.8, 2.82], "H15–Al(s)": [1.75], "H16–Al(s)": [1.79], "H17–Al(s)": [1.75]}, "own_bonds_Å": {"Al1–N6": 2.15, "C2–N6": 1.48, "N6–C7": 1.48, "N6–C11": 1.48, "Al1–H15": 1.79, "Al1–H16": 1.78, "Al1–H17": 1.81}, "bader_charge_e": -0.77, "bader_charges_e": {"Al1": 1.75, "C2": 0.28, "N6": -1.1, "C7": 0.29, "C11": 0.29}, "work_function_eV": {"the_layer_alone": 2.96, "with_it": 2.5}, "wavenumbers_cm-1": "47 56 76 118 171 174 235 257 267 287 298 306 413 420 468 547 610 720 797 984 989 1031 1034 1075 1079 1087 1146 1176 1204 1229 1230 1305 1353 1384 1388 1417 1426 1427 1431 1444 1450 1456 2907 2911 2917 2998 3001 3005 3032 3040 3047", "to_the_nearest_spectators_Å": ["H16–H(l) 2.19", "H3–H(l) 2.64"], "structure_Å": "Al1 0.00 0.00 1.26; C2 1.59 1.00 3.55; H3 1.55 1.97 3.05; H4 2.40 0.41 3.09; H5 1.79 1.13 4.63; N6 0.30 0.30 3.36; C7 -0.79 1.12 3.93; H8 -0.60 1.31 5.00; H9 -0.85 2.07 3.38; H10 -1.75 0.59 3.81; C11 0.36 -1.02 4.03; H12 -0.60 -1.55 3.89; H13 1.16 -1.62 3.58; H14 0.55 -0.89 5.11; H15 1.52 -0.93 1.33; H16 -0.83 -1.57 1.43; H17 -1.68 0.66 1.40; Cu(s) -0.14 -0.09 -1.32; Al(s) -2.00 1.29 -0.19; Al(s) 1.19 1.90 -0.18; Al(s) -1.46 -1.91 -0.20; Al(s) 1.72 -1.60 -0.28; H(l) -2.68 -1.56 2.61; H(l) 3.99 2.92 2.65"}, "notes": ["Some of the clean face's values are from a cell of another width."], "run_times": ["a search for a fragment's layers with the learned potential PET-MAD (245 atoms): 4,345 s on 16 vCPUs (AMD EPYC).", "anneals by molecular dynamics, and relaxations with a learned potential, and not DFT (164 atoms): 120 s on one shared H100.", "relaxations with a learned potential, and not DFT, 2 runs (164 to 181 atoms): 1 to 2 s each on one shared H100.", "rev-vdW-DF2 relaxation of a slab in our DFT code, 10 runs (164 to 181 atoms): 231 to 2,069 s each on 16 vCPUs (AMD EPYC, Intel Xeon).", "rev-vdW-DF2 single point on a slab in our DFT code, with a search for lower electronic states, 5 runs (164 to 181 atoms): 65 to 797 s each on 16 vCPUs (AMD EPYC, Intel Xeon).", "a search for a fragment's poses with the learned potential PET-MAD (127 atoms): 2,120 s on 16 vCPUs (Intel Xeon).", "a search for a fragment's poses among spectators with the learned potential PET-MAD (181 atoms): 4,038 s on 16 vCPUs (AMD EPYC).", "r²SCAN+rVV10 single point on a slab in our DFT code, with a search for lower electronic states, 4 runs (164 to 181 atoms): 259 to 457 s each on 16 vCPUs (AMD EPYC, Intel Xeon).", "optB88-vdW single point on a slab in our DFT code, with a search for lower electronic states, 4 runs (164 to 181 atoms): 93 to 336 s each on 16 vCPUs (AMD EPYC, Intel Xeon).", "RPBE single point on a slab in our DFT code, with a search for lower electronic states, 4 runs (164 to 181 atoms): 77 to 260 s each on 16 vCPUs (AMD EPYC, Intel Xeon).", "rev-vdW-DF2 force constants of an adsorbate by finite differences in our DFT code, 3 runs (181 atoms): 741 to 1,659 s each on 16 vCPUs (AMD EPYC, Intel Xeon).", "rev-vdW-DF2 relaxation with a molecule's height held in our DFT code, with the learned potential PET-MAD choosing the steps, 2 runs (181 atoms): 226 to 1,910 s each on 16 vCPUs (AMD EPYC, Intel Xeon).", "a run of our DFT code that needed more memory (181 atoms): 274 s on 16 vCPUs (AMD EPYC).", "rev-vdW-DF2 single point on a slab in our DFT code, with a search for lower electronic states (181 atoms): 445 s on 32 vCPUs (Intel Xeon)."]}